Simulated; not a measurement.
{"formula": "Sc4Co2PtZn", "space_group": "R-3m", "property": "altermagnetism and spin splitting", "method": {"name": "r²SCAN", "program": "dft", "known_error": "Its classing of a given order agreed with a second analysis for all 137 antiferromagnets in our tests, so it is as sure as the calculated order and structure."}, "notes": ["The values leave out spin–orbit coupling.", "The remaining notes are on the crystal's structure and ground state.", "r²SCAN puts the magnetic metals Cr, Fe and Co too low in energy beside many of their compounds, so one that has been made can seem unstable, most of all where that element is among its competing phases.", "r²SCAN can give a metal moments that are too large, or that the real one lacks, and can choose the wrong order."], "structure": {"cell": {"a": 4.567, "c": 22.469}, "sites": [["Sc", "6c", 0, 0, 0.1241], ["Sc", "6c", 0, 0, 0.3745], ["Co", "6c", 0, 0, 0.2494], ["Pt", "3a", 0, 0, 0], ["Zn", "3b", 0, 0, 0.5]], "relaxed_in": "r²SCAN", "starting_structure": "a calculated one from the Alexandria database"}, "values": {"is_altermagnet": false, "largest_spin_moment_within_a_sphere_μB": 1.5}, "ground_state": {"method": "r²SCAN", "program": "dft", "energy_above_hull_meV_per_atom": 21, "magnetic_order": "antiferromagnetic"}, "notes_on_the_results": {"notes": ["In the calculated order, spins are opposed in 5/9 of the Co–Co pairs at 4.56 Å and in 2/3 at 4.60 Å. The real crystal's pattern can be another.", "It isn't an altermagnet, since a translation takes one spin's atoms to the other's, which makes the two spins' bands the same at every k-point. None of the orders that were searched is one."]}}